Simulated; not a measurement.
{"formula": "K3MgBr5", "space_group": "I4/mcm", "property": "orbital make-up of the electronic states", "method": {"name": "r²SCAN+rVV10, with Löwdin's projections of the states", "program": "our DFT code", "known_error": "In our tests on 61 crystals, our DFT code and VASP agreed within 0.05 eV on a centre and 1 point on a share nine times in ten, but another choice of orbitals often changes a share by 10 to 60% of itself, and typically moves a centre by 0.1 eV, or by 0.3 for an early metal's d and 0.7 for a metal's p."}, "notes": ["Our DFT code projects the states on free atoms' orbitals, made orthogonal by Löwdin's method, and our own script averages over energy, so counts and shares are approximate.", "A shell's centre is the mean energy of the middle 80% of its filled states, over all its element's atoms, and its marks are the means around their 10% and 90% points. Its count includes its share of the bonds, so a formally empty shell has one too.", "Energies are from the valence-band top, and states are counted down to −17 eV. A shell may have gaps between its marks, so its centre is a mean and needn't be a level. Weight in a distant band can pull a mark far out, and the centre too.", "The shares of the highest filled and the lowest empty state are means over any states that are degenerate with them. Those within 0.3 eV can differ, since a flatter band nearby can outweigh that state.", "These states are calculated without spin–orbit coupling, which would split Br 4p.", "The remaining notes are on the crystal's structure and ground state.", "The gap of a halide in r²SCAN+rVV10 is typically 25 to 35% too narrow, by our tests."], "caution": "Some of these results are doubtful; see the notes after them.", "values": {"filled_shells": {"K 3p": {"electrons_per_atom": 6.0, "centre_eV": -12.44, "lower_mark_eV": -12.7, "upper_mark_eV": -12.2}, "Br 4p": {"electrons_per_atom": 5.8, "centre_eV": -1.61, "lower_mark_eV": -2.8, "upper_mark_eV": -0.3}}, "shares_within_0.3_eV_of_the_valence_band_top_percent": {"Br 4p": 98, "the rest": 2}, "shares_within_0.3_eV_of_the_conduction_band_bottom_percent": {"Br 4p": 4, "the rest": 96}, "shares_of_the_highest_filled_state_percent": {"Br 4p": 99, "the rest": 1}, "shares_of_the_lowest_empty_state_percent": {"Br 4p": 2, "the rest": 98}}, "structure": {"cell": {"a": 8.71, "c": 15.048}, "sites": [["K", "4a", 0, 0, 0.25], ["K", "8h", 0.1553, 0.6553, 0], ["Mg", "4b", 0, 0.5, 0.25], ["Br", "4c", 0, 0, 0], ["Br", "16l", 0.156, 0.656, 0.3527]], "relaxed_in": "r²SCAN+rVV10", "starting_structure": "a calculated one from the Alexandria database"}, "ground_state": {"method": "r²SCAN+rVV10", "program": "our DFT code", "energy_above_hull_meV_per_atom": 33, "magnetic_order": "none"}, "notes_on_the_results": {"notes": ["The highest energy at which K 3p holds most of the states is −11.90 eV, and the next band begins 8.20 eV above that.", "The rest of the states lies in shells that aren't named, such as most elements' outer s, or in no orbital, as between the atoms. At the conduction-band bottom it is so large that the named shells are a poor description. Most metals' empty p shells aren't projected on, so their neighbours' counts and shares take in part of that weight."]}, "run_times": {"this_property": ["Our DFT code, r²SCAN+rVV10 single point with density of states (18 atoms, 4×4×4 k-mesh, 8×8×8 k-mesh for the density of states): 78 s on 16 vCPUs (Intel Xeon)."]}}